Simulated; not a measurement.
{"formula": "ZnWN2", "space_group": "P6_3/mmc", "property": "point defect", "of": {"defect": "interstitial W"}, "method": {"name": "HSE06 supercell at one k-point, with the atoms held where r²SCAN left them after a search in PBEsol, and corrected for its size", "program": "VASP 6.6.1, with our DFT code for the band gap and the permittivities, our DFT code for the step to the valence-band top, and pydefect 0.10.1 for the correction", "known_error": "This sort of defect wasn't checked systematically, but donors' levels deeper than 0.1 eV were 0.3 eV from measured ones on average, and anion vacancies' 0.5 eV. Any check of this hybrid's levels against measurement, here or in the notes, used r²SCAN's step from the supercell's highest filled level to the valence-band top. None was repeated with the hybrid's own step, which is used here. That step is calculated in our DFT code, and is taken to be the same in VASP."}, "notes": ["Charges from +4 to 0 were calculated, in a supercell of 96 atoms whose images lie 10.1 Å apart. There, at one mean-value k-point, away from Γ, VASP relaxed 13 defect structures with PBEsol, and then, with r²SCAN, the best at each charge that the defect held. A relaxation stops, often at its first step in the second functional, once it is predicted to gain under 4 meV more in the first or 8 meV in the second, and that gain is counted. One that runs out of steps may have up to 50 meV left. The size correction (after Kumagai and Oba) uses a static permittivity of 18 to 36 by axis.", "Each charge's spin was chosen at a k-point that splits degenerate levels, and in PBEsol unless another came close there, so a higher one may be the true one. Only its likeliest places were calculated, so a lower one may have been missed. Only the nearest neighbours are listed, so longer bonds may be left out."], "caution": "Some of these results are doubtful; see the notes after them.", "structure": {"cell": {"a": 2.904, "c": 10.768}, "sites": [["Zn", "2a", 0, 0, 0], ["W", "2c", "1/3", "2/3", 0.25], ["N", "4f", "1/3", "2/3", 0.6294]], "relaxed_in": "r²SCAN", "starting_structure": "a calculated one from the Open Quantum Materials Database"}, "values": {"host_band_gap_eV": 0.96, "stable_charges": [2, 1, 0], "further_charges_may_be_stable": true, "transition_levels": [{"charges": "+2/+1", "above_valence_band_eV": 0.61, "below_conduction_band_eV": 0.35}, {"charges": "+1/0", "above_valence_band_eV": 0.71, "below_conduction_band_eV": 0.25}]}, "ground_state": {"method": "r²SCAN", "program": "our DFT code", "energy_above_hull_meV_per_atom": 35, "magnetic_order": "none"}, "notes_on_the_results": {"notes": ["VASP then ran HSE06 on three of the defect's structures and on the perfect cell, with the atoms held. Those are the states that were stable in r²SCAN or might become so, with any other spin that lay lowest in PBEsol but that neither of the two could hold, and the hybrid hasn't tested any other charge. The valence-band top is the perfect cell's highest level, moved by HSE06's own step from its k-point to the true top, and the gap of 1.0 eV is HSE06's by our DFT code. These values leave out spin–orbit coupling, which hardly changes the ground state's gap. The step from the perfect cell's highest filled level to the valence-band top is 0.42 eV, by two HSE06 runs in our DFT code on r²SCAN's structures: the perfect supercell at its one k-point, and the crystal's own cell on a k-mesh. Having only one k-point shifts that level, usually downwards through the exact exchange, and counting the step from it cancels that error.", "As the Fermi level rises through the gap, the defect's charge goes from +2 to +1, then 0. (+2/+1) lies 0.61 eV above the valence-band top and 0.35 eV below the conduction-band bottom. (+1/0) lies 0.71 eV above the valence-band top and 0.25 eV below the conduction-band bottom. No negative state was found to be stable in the gap.", "Counting from the valence-band top, the study from r²SCAN's energies, in the same gap, has (+2/+1) at 0.55 eV; (+1/0) at 0.79 eV.", "At a charge of +2, it has 3 N at 1.91 to 2.01 Å, and one Zn atom has moved 1.7 Å away from it. At a charge of +1, with one unpaired electron and 51% of the atoms' spin on one W, it has 3 N at 1.92 to 2.04 Å, and one Zn atom has moved 1.6 Å away from it. At a charge of 0, it has 4 N at 1.82 to 2.21 Å, and 2 Zn atoms have moved 0.8 Å away from it.", "At a charge of 0, HSE06 leaves a force of 0.7 eV/Å, net of any in the perfect cell, on an atom, so that state might gain up to some tenths of an eV by relaxing.", "Where W has a partly filled d or f shell, its levels are less sure, since its structures and spins come from semilocal functionals, and a hybrid too can misplace such a shell. No run was made at a negative charge, since the search stops where PBEsol shows no level of the defect's own for more electrons, so such a state isn't ruled out.", "The charge +1 is stable by only 0.05 eV, which is within this method's error, so it may not be stable at all.", "The remaining notes are on the crystal's structure and ground state.", "Another structure of this formula, one built by analogy with a form of ZnMoN₂, in space group P6_3mc, lies 24 meV per atom below the crystal.", "In r²SCAN, a gap as narrow as this crystal's is often half the real one, or less."]}, "run_times": {"this_property": ["Our DFT code, r²SCAN single point (8 atoms, 192 k-points): 8 s on 4 vCPUs (Intel Xeon Platinum 8375C).", "Our DFT code, HSE06 single point with band energies (8 atoms, 243 k-points, bands at 2 k-points): 37 s on 16 vCPUs (AMD EPYC).", "Our DFT code, HSE06 single point (8 atoms, 243 k-points): 33 s on 16 vCPUs (Intel Xeon).", "Our DFT code, r²SCAN single point with band energies (8 atoms, 300 k-points, bands at 4 k-points): 6 s on 4 vCPUs (AMD EPYC).", "Our DFT code, r²SCAN DFPT Γ-point phonons, permittivity and Born charges with their ground state (8 atoms, 243 k-points, further k-points of its own for the field's response): 15 s on 16 vCPUs (AMD EPYC).", "pydefect, finite-size charge corrections, 17 runs: 2 to 4 s each on 4 vCPUs, summing to 37 s.", "Our DFT code, HSE06 single point of the perfect supercell for the step to the valence-band top (96 atoms, 1 k-point): 21 s on 16 vCPUs (Intel Xeon).", "Our DFT code, HSE06 single point with band edges for the step to the valence-band top (8 atoms, 300 k-points): 9 s on 16 vCPUs (Intel Xeon).", "Its runs, timed or not, include those on the perfect crystal, and the semilocal search for the defect's structures."]}}